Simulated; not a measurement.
{"formula": "La4S7", "space_group": "I-42m", "property": "band gap", "method": {"name": "HSE06, without phonons or spin–orbit coupling", "program": "dft", "known_error": "In our tests HSE06 closed several narrow gaps, of up to 0.3 eV, and an optical one of 0.75 eV. A zero can also be false where the real crystal has a lower symmetry."}, "notes": ["The calculation keeps the crystal's symmetry, so it could miss a gap that needs orbitals or charges to order, or atoms to pair."], "structure": {"cell": {"a": 5.756, "c": 16.276}, "sites": [["La", "8i", 0.2451, 0.2451, 0.1362], ["S", "2a", 0, 0, 0], ["S", "4c", 0, 0.5, 0], ["S", "8i", 0.2419, 0.2419, 0.319]], "relaxed_in": "r²SCAN", "starting_structure": "a calculated one from the Alexandria database"}, "values": {"band_gap_eV": 0.0}, "ground_state": {"method": "r²SCAN", "program": "dft", "energy_above_hull_meV_per_atom": 75, "band_gap_eV": 0.0, "magnetic_order": "none"}, "run_times": {"this_property": ["HSE06 single point with band energies (11 atoms, 75 k-points, bands at 7 k-points): 2.7 min on 16 vCPUs (AMD EPYC)."]}}